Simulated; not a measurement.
{"formula": "MgTa2O6", "space_group": "P4_2/mnm", "property": "point defect", "of": {"defect": "Li on Mg's site"}, "method": {"name": "r²SCAN supercell at one k-point, searched from several starting structures in PBEsol, corrected for its size, and set against HSE06's band edges", "program": "VASP 6.6.1, with our DFT code for the band edges and the permittivity, and pydefect 0.10.1 for the correction", "known_error": "Twenty-four acceptors' levels were 0.26 eV from measured ones on average, and mostly too deep; formation energies were 0.5 eV off for Schottky and Frenkel pairs, nearly all in halides, and a like calculation of neutral oxygen vacancies was 0.8 eV off."}, "notes": ["Charges from +1 to −1 were calculated, in a supercell of 90 atoms whose images lie 10.3 Å apart. There, at one mean-value k-point, away from Γ, VASP relaxed seven defect structures with PBEsol, and then, with r²SCAN, the best at each charge that the defect held. A relaxation stops, often at its first step in the second functional, once it is predicted to gain under 4 meV more in the first or 8 meV in the second, and that gain is counted. One that runs out of steps may have up to 50 meV left. The size correction (after Kumagai and Oba) uses a static permittivity of 31 to 32 by axis.", "Only the nearest neighbours are listed, so longer bonds may be left out. In such a compound of Ta, HSE06's gap may be too wide as well as too narrow, and the levels' depths err with it. The edges' error also passes into the formation energies of charged states, and of those with a shallow or localised carrier.", "The remaining notes are on the crystal's structure and ground state.", "A real form can lie above another if it is made at high pressure or temperature. DFT can also misrank two forms, as r²SCAN puts rutile above anatase, and hcp Co above bcc.", "In a wide-gap oxide of Ti, V, Nb, Ta, Mo or W, the gap in r²SCAN is typically 0 to 15% below the measured edge of absorption, by our tests."], "caution": "Some of these results are doubtful; see the notes after them.", "values": {"host_band_gap_eV": 4.4, "stable_charges": [-1], "further_charges_may_be_stable": true, "transition_levels": [], "formation_energy_with_fermi_level_at_valence_band_top_eV": {"-1": 2.46}, "formation_energy_with_fermi_level_in_mid_gap_eV": 0.25, "growth_for_these_energies": {"favours_the_defect": "most", "chemical_potentials_from_elements_at_0_K_eV": {"Li": -3.31, "Mg": -5.36}, "in_equilibrium_with": ["O₂ gas at 1000 K and 1 bar", "solid LiTaO₃ from the Materials Project", "solid LiTa₃O₈ from the Materials Project"]}}, "structure": {"cell": {"a": 4.724, "c": 9.191}, "sites": [["Mg", "2a", 0, 0, 0], ["Ta", "4e", 0, 0, 0.3322], ["O", "4f", 0.3106, 0.3106, 0], ["O", "8j", 0.2977, 0.2977, 0.3244]], "relaxed_in": "r²SCAN", "starting_structure": "a measured one from the Crystallography Open Database"}, "ground_state": {"method": "r²SCAN", "program": "our DFT code", "energy_above_hull_meV_per_atom": 6, "magnetic_order": "none"}, "notes_on_the_results": {"notes": ["Aligned by the mean electrostatic potential, HSE06's valence-band top lies 0.72 eV below r²SCAN's, and its conduction-band bottom 0.31 eV above r²SCAN's, whose gap is 3.37 eV with the supercell's settings. These values leave out spin–orbit coupling, which hardly changes the ground state's gap. Unless it is said below, a deep level stays put while those edges move, so its depth changes by that edge's shift.", "It isn't known whether the defect can turn positive.", "At a charge of −1, it has 6 O at 2.08 to 2.19 Å, where Mg had 6 O at 2.08 to 2.11 Å. At a charge of 0 the defect has the localised hole. 72% of its orbital is on one O. The O's 2 bonds to Ta, of 1.95 Å, lengthen by between 0.14 and 0.18 Å, and its bond to Li, of 2.12 Å, lengthens by 0.03 Å.", "At a charge of +1 it or the atoms near it can rearrange, but the best such structure that was found misses being stable by 0.28 eV where it comes nearest: it has 5 O at 1.91 to 2.17 Å, where Mg had 6 O at 2.08 to 2.11 Å (of which 1 O is now 2.84 Å away).", "The following capture's numbers are only for information, and aren't settled, since the energy of one of its two charges isn't. At a charge of 0 the defect can capture an electron from the conduction-band bottom, which frees 3.95 eV. The atoms then move, by 3.6 amu^½ Å in mass-weighted distance, and give 1.36 eV to phonons, so the emission peaks at 2.60 eV. Of that relaxation, 0.34 eV is the correction for the cell's size, mostly for the ions' polarisation beyond it. The motion and its forces are only those within the cell. By the forces that set off that motion, the phonons' mean energy is 53 meV, and so the Huang–Rhys factor is 26. That makes the band 0.63 eV wide at half its height in the cold, and 0.72 eV at 300 K. The two states' parabolas cross 1.2 eV up, which is the classical barrier to capture without light. Any error in HSE06's gap passes into these energies.", "A hole traps itself beside it by 0.45 eV, and in the perfect crystal by 0.43 eV, so the defect hardly binds it, and the energy and levels at a charge of 0 aren't counted.", "These numbers aren't settled, and are only for information. With the Fermi level at the valence-band top, the formation energy came out at 2.28 eV at a charge of +1 and 2.00 eV at 0. A localised carrier's energy is from an orbital of the distorted cell without it, and moves with its band edge from r²SCAN to HSE06. Counted from the valence-band top, the runs put the level (0/−1) at 0.45 eV.", "O₂ is taken as no richer than at 1000 K and 1 bar, and all else is at 0 K. With the Fermi level less than 1.95 eV below the conduction-band bottom its energy is below zero, so it would form until it had pushed the Fermi level back.", "The remaining notes are on the crystal's structure and ground state.", "The crystal lies 6 meV per atom above another structure of this formula, one built by analogy with a form of CdTa₂O₆, in space group Pbcn."]}, "run_times": {"this_property": ["Our DFT code, r²SCAN single point (18 atoms, 75 k-points): 5 s on 4 vCPUs (Intel Xeon 6975P-C).", "Our DFT code, HSE06 single point with band energies (18 atoms, 32 k-points, bands at 1 k-point): 23 s on 16 vCPUs (AMD EPYC).", "Our DFT code, r²SCAN single point with band energies (18 atoms, 108 k-points, bands at 4 k-points): 11 s on 4 vCPUs (AMD EPYC).", "Our DFT code, r²SCAN DFPT Γ-point phonons, permittivity and Born charges with their ground state (18 atoms, 75 k-points, further k-points of its own for the field's response): 22 s on 16 vCPUs (AMD EPYC).", "pydefect, finite-size charge corrections, 13 runs: 2 to 4 s each on 4 vCPUs, summing to 37 s.", "Its runs, timed or not, include those on the perfect crystal, and any on an element, but not those behind its hull of competing phases."]}}